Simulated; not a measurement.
{"material": "amorphous Al₈₈Zr₁₂ oxide", "family": "amorphous high-κ oxides", "design": {"base": "Al", "second": "Zr", "second_percent": 12, "third": null, "third_percent": 0, "fourth": null, "fourth_percent": 0, "nitrogen": 0}, "nominal_atomic_percent": {"Al": 34.38, "O": 60.94, "Zr": 4.69}, "method": "One cell of this glass, which learned potentials quenched from the melt and DFT then relaxed. One cell's values scatter about the glass's. Springs kept the hot anions from pairing. So fast a quench leaves more disorder than a real glass has, and the composition may really crystallise or unmix. VASP then calculated the cells in r²SCAN+rVV10 at one k-point, without spin. A cell counts as relaxed if no force is over 0.15 eV/Å. A learned potential proposes how the ions follow a strain or a field, and directions in which it slides are pinned. That can leave one cell's modulus a fifth too high. The moduli are Voigt's averages, an upper bound. Neighbours are counted within 1.32 times the cation's usual distance to its three nearest anions, and their means are over the cations. The mean bond length averages each kind of bond's median. The formation energy is from the elements' crystals and molecules, whose runs had their own cutoff and k-meshes, with no correction. The electrons' responses are plain r²SCAN's. The spectrum is of independent electrons on a finer mesh, with the empty bands raised by HSE06's shift. Tauc's line is fitted where α is 30,000 to 200,000 per cm, and no gap is given where it ends well below the cells' lowest transitions. The index is at 633 nm, from ε∞ in a finite field, with that spectrum's dispersion.", "check_against_measurements": {"summary": "Against measurements on dense films and bulk glasses of oxides and oxynitrides, this method's mean error, and its root-mean-square error in a change, were: density 1% low and 5% (45 cases); Young's modulus 18% low and 21% (29 cases); index 1% high and 3% (34 cases); dielectric constant κ 3% low and 37% (76 cases); Tauc gap 13% low and 23% (31 cases, and 1 with no value). Over amorphous materials of all sorts, they were 1% high and 2% for 50 bond lengths, and 1% high and 13% for 53 coordination numbers. No formation energy or thermal conductivity was compared.", "properties": {"density": {"bar": "met", "least_change_taken_as_resolved": "12%"}, "Young's modulus": {"bar": "missed, with an error in a change of 21% (23% among films), against a bar of 11% and 64% for predicting no change", "least_change_taken_as_resolved": "26%"}, "refractive index": {"bar": "missed, with an error in a change of 4.1% among films, against a bar of 3.5% and 19% for predicting no change", "least_change_taken_as_resolved": "7%"}, "dielectric constant κ": {"bar": "missed, with an error in a change of 37% (45% among films), against a bar of 15% and 90% for predicting no change", "least_change_taken_as_resolved": "57%"}, "Tauc gap": {"bar": "missed, with an error in a change of 23%, against a bar of 9% and 39% for predicting no change", "least_change_taken_as_resolved": "26%"}, "mean bond length": {"bar": "missed, with an error in a change of 2.7% among films, against a bar of 2% and 22% for predicting no change", "least_change_taken_as_resolved": "4%"}, "mean coordination number": {"bar": "missed, with an error in a change of 13% (15% among films), against a bar of 10% and 69% for predicting no change", "least_change_taken_as_resolved": "17%"}}}, "atoms_in_the_cell": {"Al": 34, "O": 61, "Zr": 5}, "density_g_per_cm3": 3.67, "youngs_modulus_gpa": 173.196, "mean_coordination": 4.897, "mean_bond_length_angstrom": 1.874, "formation_energy_ev_per_atom": -3.287, "static_dielectric_constant": 9.917, "refractive_index": 1.779, "tauc_gap_ev": 5.485, "bulk_modulus_gpa": 141.226, "shear_modulus_gpa": 66.84, "electronic_dielectric_constant": 3.106, "hse06_gap_between_levels_at_gamma_ev": 5.013, "failures": [], "structure_from_the_learned_potential": {"cubic_cell_side_angstrom": 10.211, "positions_angstrom": {"Al": [[3.045, 1.347, 5.46], [1.506, 3.568, 3.562], [9.118, 2.503, 6.904], [3.967, 8.744, 1.859], [4.109, 3.193, 8.962], [9.869, 5.589, 3.565], [3.561, 3.2, 1.819], [1.026, 0.138, 6.553], [7.973, 7.576, 8.361], [5.114, 8.114, 9.618], [9.768, 3.64, 0.855], [8.026, 9.935, 6.967], [6.654, 9.712, 3.19], [10.059, 8.816, 4.551], [10.005, 7.958, 1.522], [0.359, 9.142, 9.176], [7.673, 7.055, 5.226], [3.414, 0.02, 8.723], [5.169, 0.83, 0.724], [1.441, 6.193, 9.904], [5.406, 8.707, 6.555], [6.836, 4.541, 4.507], [4.342, 6.748, 4.886], [6.632, 3.512, 1.593], [2.327, 6.168, 2.606], [4.485, 5.723, 0.58], [2.718, 8.966, 4.218], [8.459, 2.134, 3.804], [1.248, 1.875, 8.955], [3.833, 6.281, 7.643], [6.063, 1.523, 5.389], [7.444, 2.327, 9.157], [7.878, 9.609, 0.118], [9.273, 5.178, 8.432]], "O": [[6.265, 0.081, 6.431], [2.352, 3.104, 8.387], [3.422, 7.351, 3.339], [9.673, 1.563, 2.736], [0.642, 6.682, 2.538], [4.154, 1.474, 9.509], [2.186, 2.216, 2.375], [1.086, 8.831, 7.521], [6.837, 8.13, 4.034], [1.805, 0.235, 4.884], [4.218, 8.613, 5.209], [2.187, 2.864, 5.149], [0.315, 4.775, 7.116], [1.415, 8.081, 4.985], [7.521, 5.863, 8.63], [6.842, 0.862, 10.17], [0.02, 4.101, 2.51], [3.775, 4.067, 0.27], [9.68, 9.739, 0.524], [0.976, 5.026, 4.616], [6.046, 5.147, 1.326], [8.082, 5.802, 3.57], [5.502, 5.656, 4.122], [1.706, 0.208, 9.474], [5.948, 3.234, 8.834], [0.414, 2.23, 0.232], [7.355, 8.149, 6.725], [2.475, 9.502, 2.471], [4.747, 6.418, 9.17], [0.379, 1.622, 7.423], [8.444, 3.626, 8.113], [0.804, 7.786, 0.026], [9.497, 9.933, 5.832], [10.058, 9.152, 2.877], [4.434, 8.843, 8.06], [7.294, 3.367, 3.216], [9.13, 2.784, 5.232], [2.822, 0.705, 7.118], [5.133, 10.032, 2.342], [8.038, 3.198, 0.528], [9.61, 6.903, 8.014], [4.126, 9.446, 0.164], [2.942, 4.52, 2.883], [6.828, 8.346, 9.513], [0.096, 4.963, 9.934], [9.422, 7.241, 5.116], [2.154, 6.265, 8.285], [8.628, 6.925, 1.122], [7.429, 9.063, 1.768], [7.232, 0.88, 4.12], [2.915, 6.112, 5.988], [5.188, 2.426, 1.644], [5.234, 6.764, 6.598], [5.069, 7.429, 1.234], [4.181, 4.454, 7.52], [6.352, 3.25, 5.8], [8.804, 9.283, 8.552], [7.524, 5.445, 5.935], [7.986, 1.361, 7.685], [2.755, 6.28, 0.891], [4.521, 1.425, 4.705]], "Zr": [[0.831, 0.633, 1.811], [0.866, 6.952, 6.574], [6.345, 4.721, 7.433], [2.117, 4.208, 6.619], [6.998, 6.923, 2.14]]}}, "structure_relaxed_by_dft": {"cubic_cell_side_angstrom": 10.205, "positions_angstrom": {"Al": [[3.045, 1.339, 5.444], [1.503, 3.558, 3.558], [9.115, 2.501, 6.908], [3.965, 8.743, 1.848], [4.104, 3.192, 8.95], [9.867, 5.577, 3.562], [3.562, 3.2, 1.818], [1.024, 0.141, 6.548], [7.967, 7.568, 8.359], [5.109, 8.109, 9.611], [9.764, 3.631, 0.855], [8.021, 9.929, 6.968], [6.645, 9.708, 3.19], [10.053, 8.812, 4.553], [10.001, 7.953, 1.523], [0.358, 9.136, 9.172], [7.668, 7.054, 5.224], [3.411, 0.02, 8.712], [5.166, 0.832, 0.722], [1.441, 6.188, 9.902], [5.407, 8.701, 6.548], [6.839, 4.536, 4.509], [4.343, 6.743, 4.883], [6.629, 3.511, 1.594], [2.324, 6.166, 2.609], [4.482, 5.718, 0.582], [2.718, 8.955, 4.21], [8.457, 2.135, 3.805], [1.251, 1.876, 8.949], [3.825, 6.273, 7.639], [6.059, 1.522, 5.383], [7.439, 2.326, 9.152], [7.875, 9.604, 0.121], [9.268, 5.175, 8.434]], "O": [[6.264, 0.082, 6.424], [2.354, 3.102, 8.375], [3.422, 7.348, 3.337], [9.664, 1.566, 2.734], [0.641, 6.679, 2.54], [4.146, 1.474, 9.506], [2.185, 2.214, 2.367], [1.077, 8.83, 7.517], [6.828, 8.127, 4.036], [1.797, 0.231, 4.872], [4.214, 8.612, 5.207], [2.181, 2.85, 5.137], [0.315, 4.774, 7.123], [1.416, 8.073, 4.981], [7.515, 5.856, 8.633], [6.841, 0.867, 10.169], [0.025, 4.097, 2.506], [3.77, 4.068, 0.267], [9.672, 9.727, 0.525], [0.977, 5.017, 4.616], [6.034, 5.142, 1.334], [8.085, 5.802, 3.57], [5.506, 5.656, 4.124], [1.706, 0.204, 9.46], [5.941, 3.23, 8.821], [0.41, 2.223, 0.227], [7.343, 8.144, 6.726], [2.473, 9.492, 2.462], [4.744, 6.412, 9.163], [0.381, 1.619, 7.419], [8.448, 3.622, 8.118], [0.809, 7.783, 0.03], [9.488, 9.929, 5.831], [10.059, 9.143, 2.877], [4.431, 8.84, 8.052], [7.295, 3.369, 3.215], [9.119, 2.789, 5.236], [2.825, 0.7, 7.103], [5.133, 10.026, 2.33], [8.031, 3.202, 0.527], [9.602, 6.898, 8.019], [4.12, 9.439, 0.156], [2.935, 4.518, 2.879], [6.822, 8.342, 9.51], [0.104, 4.96, 9.936], [9.414, 7.245, 5.124], [2.155, 6.273, 8.287], [8.619, 6.926, 1.11], [7.432, 9.063, 1.775], [7.225, 0.883, 4.113], [2.909, 6.106, 5.982], [5.188, 2.428, 1.641], [5.224, 6.762, 6.594], [5.066, 7.427, 1.228], [4.175, 4.453, 7.514], [6.343, 3.245, 5.802], [8.8, 9.273, 8.55], [7.524, 5.443, 5.935], [7.987, 1.357, 7.692], [2.756, 6.282, 0.894], [4.523, 1.415, 4.685]], "Zr": [[0.83, 0.627, 1.818], [0.865, 6.949, 6.572], [6.333, 4.729, 7.429], [2.112, 4.202, 6.601], [6.992, 6.924, 2.136]]}}, "run_times": ["melt and quench on the learned potential PET-MAD-S 1.6 (with VASP's single points, to correct its pressure), 6 runs (97 to 100 atoms): 5,887 to 7,781 s each on 4 vCPUs (AMD EPYC).", "r²SCAN+rVV10 relaxation in VASP, 6 runs (97 to 100 atoms): 169 to 332 s each on 16 vCPUs (AMD EPYC, Intel Xeon).", "r²SCAN response to a field in VASP, 4 runs (97 to 100 atoms): 637 to 1,024 s each on 16 vCPUs (AMD EPYC, Intel Xeon).", "r²SCAN+rVV10 force constants in VASP, 4 runs (97 to 100 atoms): 427 to 830 s each on 16 vCPUs (AMD EPYC).", "r²SCAN+rVV10 elastic constants in VASP, 6 runs (97 to 100 atoms): 725 to 1,047 s each on 16 vCPUs (AMD EPYC, Intel Xeon).", "HSE06 levels in VASP, 4 runs (97 to 100 atoms): 125 to 184 s each on 16 vCPUs (AMD EPYC, Intel Xeon).", "r²SCAN optical spectrum in VASP, 4 runs (97 to 100 atoms): 295 to 479 s each on 16 vCPUs (AMD EPYC, Intel Xeon)."]}